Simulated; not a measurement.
{"series": "In on the As site of InAs in a stack of HfO₂ on In-terminated InAs(001), by its depth at interface 2, the lower cation-terminated (001) face of InAs under HfO₂", "what_changes": "its depth, and with it the local bonds and strain, and the potential of any built-in field, which in a glass is an accident of this small cell", "about": "These values are gathered from the members' own records, and the series may have further members that aren't given here. A pair of members is compared in the methods that have both. The methods disagree on it if two put it in opposite orders, each by more than any stated margin, and it's otherwise too close to tell if one is within that margin. Signs are counted likewise. A percentage is null where the mean size is within the margin. Agreement between methods doesn't show that they're right.", "quantities": [{"quantity": "the level +4/+3, in eV over the valence edge of InAs", "methods_and_checks": ["Plane-wave PAW DFT, with waves that fade out about a cutoff of 510 eV and end at 561, the one k-point (¼, ¼, ¼) and 0.01 eV of Gaussian smearing. The meta-GGA r²SCAN and the screened hybrid HSE06 each relaxed all the atoms, at a fixed lattice. Each cell is a periodic stack of 200 to 350 atoms or so, and a charge's images are corrected for in a model of layered dielectrics. Each charge has the lowest form that a search found near that site with the charge kept at the defect. Where a level lies outside the stack's gap, one of its charges is only metastable, and may lie several eV over a form that gives its carrier to the bands. A layer's band edges are calculated apart, in the same functional on a k-mesh, and lined up by the potential at its inner atoms. They are the bulk material's, and lack a thin layer's confinement, though a monolayer's are those of the lone sheet. A crystal's have r²SCAN's shift from spin–orbit coupling, which nothing else has, and a glass's lie in the tails of its bands. Against 10 measured levels of dangling bonds at Si and SiC under SiO₂, HSE06 was 0.58 eV off on average (28% of the gap). That failed our check, as it did no better between like cases than predicting no change. On Si its +1/0 levels were on average 0.31 eV too low (28%), and its 0/−1 levels 0.13 eV too high (12%). On SiC those of a C adatom over a second-layer C, which may not be the measured centre, were 2.01 eV too high (62%). Against 46 measured levels of main-group defects in bulk crystals, placed in the middle of such stacks' channels, HSE06 gave a value for 43, and was 0.13 eV off on average (7% of the gap). That missed our marks, but beat predicting no change between like cases. Against 24 measured levels of transition metals placed likewise, HSE06 was 0.18 eV off on average (13% of the gap). That passed our check. Against 9 measured levels in insulators, which are less surely assigned, HSE06 gave a value for 7, and was 0.54 eV off on average (8% of the insulator's calculated gap), mostly too low. That missed our marks, but beat predicting no change between like cases. Against 36 measured valence offsets at insulators, HSE06 was 0.73 eV off on average (36% of their size), mostly too low. That missed our marks, but beat predicting no change between like cases. HSE06's isotropic hyperfine couplings were a median of 22% from 9 measured ones. That missed our marks, but beat predicting no change between like cases."], "members": [{"member": "1.1 Å into the InAs from interface 2, the lower cation-terminated (001) face of InAs under HfO₂ (at As13, which was bonded to four In)", "note": "In HSE06 these two charges are never the lowest together. In HSE06 these atoms have left their sites in the clean stack, by up to 2.4 Å: in charge +4, In228 and O104; in charge +3, In228 and In8; in charge +2, In228, In8 and O104; in charge +1, In8. The energies and levels of such a charge include that rearrangement. In HSE06's charge +4, +3 and +2 the stack has rebonded well beyond the defect, and an atom over 5 Å away has moved by over 1 Å. Its energy and levels include that rearrangement. A cell of twice the area moves HSE06's energy of charge +2 by +0.50 eV, so the values aren't converged to better than that. In a cell of twice the area, charge +2 relaxed to other bonds, which is part of its change there. In HSE06's charge +4 and +3 the atoms that have moved or rebonded reach nearly or right across the cell, so that form may need its own periodic images. ", "HSE06": 0.76, "HISS": 0.85, "TASK": 0.82, "r²SCAN": 0.4}, {"member": "5.0 Å into the InAs from interface 2, the lower cation-terminated (001) face of InAs under HfO₂ (at As30, which was bonded to four In)", "note": "In HSE06 these two charges are never the lowest together. In HSE06 these atoms have left their sites in the clean stack, by up to 2.0 Å: in charge +4 and +3, In228. The energies and levels of such a charge include that rearrangement. In charge +3 the atoms ended in different forms in HSE06 and r²SCAN, so part of their difference is one of structure.", "HSE06": 0.08, "HISS": 0.17, "TASK": -0.08, "r²SCAN": -0.17}, {"member": "8.2 Å into the InAs from interface 1, the upper cation-terminated (001) face of InAs under HfO₂ (at As45, which was bonded to four In)", "note": "In HSE06 these two charges are never the lowest together. In HSE06 these atoms have left their sites in the clean stack, by up to 1.9 Å: in charge +4 and +3, In228. The energies and levels of such a charge include that rearrangement. In charge +3 the atoms ended in different forms in HSE06 and r²SCAN, so part of their difference is one of structure. A cell of twice the area moves HSE06's energy of charge +2 by +0.18 eV, so the values aren't converged to better than that.", "HSE06": 0.01, "HISS": 0.09, "TASK": -0.21, "r²SCAN": -0.3}], "agreement": {"margin": 0.05, "HISS against HSE06": {"on_each_member's_sign": {"agree": 2, "disagree": 0, "too_close_to_tell": 1}, "on_each_pair's_order": {"agree": 3, "disagree": 0}, "mean_difference": 0.0867, "mean_absolute_difference_as_percent_of_the_mean_size": 30.6, "mean_absolute_difference_in_changes_between_members_as_percent_of_their_mean_size": 1.3}, "TASK against HSE06": {"on_each_member's_sign": {"agree": 1, "disagree": 1, "too_close_to_tell": 1}, "on_each_pair's_order": {"agree": 3, "disagree": 0}, "mean_difference": -0.107, "mean_absolute_difference_as_percent_of_the_mean_size": 51.8, "mean_absolute_difference_in_changes_between_members_as_percent_of_their_mean_size": 37.3}, "r²SCAN against HSE06": {"on_each_member's_sign": {"agree": 1, "disagree": 1, "too_close_to_tell": 1}, "on_each_pair's_order": {"agree": 3, "disagree": 0}, "mean_difference": -0.307, "mean_absolute_difference_as_percent_of_the_mean_size": 108.2, "mean_absolute_difference_in_changes_between_members_as_percent_of_their_mean_size": 14.7}}}, {"quantity": "the level +3/+2, in eV over the valence edge of InAs", "methods_and_checks": ["Plane-wave PAW DFT, with waves that fade out about a cutoff of 510 eV and end at 561, the one k-point (¼, ¼, ¼) and 0.01 eV of Gaussian smearing. The meta-GGA r²SCAN and the screened hybrid HSE06 each relaxed all the atoms, at a fixed lattice. Each cell is a periodic stack of 200 to 350 atoms or so, and a charge's images are corrected for in a model of layered dielectrics. Each charge has the lowest form that a search found near that site with the charge kept at the defect. Where a level lies outside the stack's gap, one of its charges is only metastable, and may lie several eV over a form that gives its carrier to the bands. A layer's band edges are calculated apart, in the same functional on a k-mesh, and lined up by the potential at its inner atoms. They are the bulk material's, and lack a thin layer's confinement, though a monolayer's are those of the lone sheet. A crystal's have r²SCAN's shift from spin–orbit coupling, which nothing else has, and a glass's lie in the tails of its bands. Against 10 measured levels of dangling bonds at Si and SiC under SiO₂, HSE06 was 0.58 eV off on average (28% of the gap). That failed our check, as it did no better between like cases than predicting no change. On Si its +1/0 levels were on average 0.31 eV too low (28%), and its 0/−1 levels 0.13 eV too high (12%). On SiC those of a C adatom over a second-layer C, which may not be the measured centre, were 2.01 eV too high (62%). Against 46 measured levels of main-group defects in bulk crystals, placed in the middle of such stacks' channels, HSE06 gave a value for 43, and was 0.13 eV off on average (7% of the gap). That missed our marks, but beat predicting no change between like cases. Against 24 measured levels of transition metals placed likewise, HSE06 was 0.18 eV off on average (13% of the gap). That passed our check. Against 9 measured levels in insulators, which are less surely assigned, HSE06 gave a value for 7, and was 0.54 eV off on average (8% of the insulator's calculated gap), mostly too low. That missed our marks, but beat predicting no change between like cases. Against 36 measured valence offsets at insulators, HSE06 was 0.73 eV off on average (36% of their size), mostly too low. That missed our marks, but beat predicting no change between like cases. HSE06's isotropic hyperfine couplings were a median of 22% from 9 measured ones. That missed our marks, but beat predicting no change between like cases."], "members": [{"member": "1.1 Å into the InAs from interface 2, the lower cation-terminated (001) face of InAs under HfO₂ (at As13, which was bonded to four In)", "note": "In HSE06 these two charges are never the lowest together. In HSE06 these atoms have left their sites in the clean stack, by up to 2.4 Å: in charge +4, In228 and O104; in charge +3, In228 and In8; in charge +2, In228, In8 and O104; in charge +1, In8. The energies and levels of such a charge include that rearrangement. In HSE06's charge +4, +3 and +2 the stack has rebonded well beyond the defect, and an atom over 5 Å away has moved by over 1 Å. Its energy and levels include that rearrangement. A cell of twice the area moves HSE06's energy of charge +2 by +0.50 eV, so the values aren't converged to better than that. In a cell of twice the area, charge +2 relaxed to other bonds, which is part of its change there. In HSE06's charge +4 and +3 the atoms that have moved or rebonded reach nearly or right across the cell, so that form may need its own periodic images. ", "HSE06": 0.04, "HISS": 0.29, "TASK": -0.21, "r²SCAN": -0.15}, {"member": "5.0 Å into the InAs from interface 2, the lower cation-terminated (001) face of InAs under HfO₂ (at As30, which was bonded to four In)", "note": "In HSE06 these two charges are never the lowest together. In HSE06 these atoms have left their sites in the clean stack, by up to 2.0 Å: in charge +4 and +3, In228. The energies and levels of such a charge include that rearrangement. In charge +3 the atoms ended in different forms in HSE06 and r²SCAN, so part of their difference is one of structure.", "HSE06": -0.18, "HISS": -0.06, "TASK": -0.44, "r²SCAN": -0.48}, {"member": "8.2 Å into the InAs from interface 1, the upper cation-terminated (001) face of InAs under HfO₂ (at As45, which was bonded to four In)", "note": "In HSE06 these two charges are never the lowest together. In HSE06 these atoms have left their sites in the clean stack, by up to 1.9 Å: in charge +4 and +3, In228. The energies and levels of such a charge include that rearrangement. In charge +3 the atoms ended in different forms in HSE06 and r²SCAN, so part of their difference is one of structure. A cell of twice the area moves HSE06's energy of charge +2 by +0.18 eV, so the values aren't converged to better than that.", "HSE06": -0.26, "HISS": -0.19, "TASK": -0.51, "r²SCAN": -0.44}], "agreement": {"margin": 0.05, "HISS against HSE06": {"on_each_member's_sign": {"agree": 2, "disagree": 0, "too_close_to_tell": 1}, "on_each_pair's_order": {"agree": 3, "disagree": 0}, "mean_difference": 0.147, "mean_absolute_difference_as_percent_of_the_mean_size": 91.7, "mean_absolute_difference_in_changes_between_members_as_percent_of_their_mean_size": 60.0}, "TASK against HSE06": {"on_each_member's_sign": {"agree": 2, "disagree": 0, "too_close_to_tell": 1}, "on_each_pair's_order": {"agree": 3, "disagree": 0}, "mean_difference": -0.253, "mean_absolute_difference_as_percent_of_the_mean_size": 158.3, "mean_absolute_difference_in_changes_between_members_as_percent_of_their_mean_size": 3.3}, "r²SCAN against HSE06": {"on_each_member's_sign": {"agree": 2, "disagree": 0, "too_close_to_tell": 1}, "on_each_pair's_order": {"agree": 2, "disagree": 0, "too_close_to_tell": 1}, "mean_difference": -0.223, "mean_absolute_difference_as_percent_of_the_mean_size": 139.6, "mean_absolute_difference_in_changes_between_members_as_percent_of_their_mean_size": 40.0}}}, {"quantity": "the level +2/+1, in eV over the valence edge of InAs", "methods_and_checks": ["Plane-wave PAW DFT, with waves that fade out about a cutoff of 510 eV and end at 561, the one k-point (¼, ¼, ¼) and 0.01 eV of Gaussian smearing. The meta-GGA r²SCAN and the screened hybrid HSE06 each relaxed all the atoms, at a fixed lattice. Each cell is a periodic stack of 200 to 350 atoms or so, and a charge's images are corrected for in a model of layered dielectrics. Each charge has the lowest form that a search found near that site with the charge kept at the defect. Where a level lies outside the stack's gap, one of its charges is only metastable, and may lie several eV over a form that gives its carrier to the bands. A layer's band edges are calculated apart, in the same functional on a k-mesh, and lined up by the potential at its inner atoms. They are the bulk material's, and lack a thin layer's confinement, though a monolayer's are those of the lone sheet. A crystal's have r²SCAN's shift from spin–orbit coupling, which nothing else has, and a glass's lie in the tails of its bands. Against 10 measured levels of dangling bonds at Si and SiC under SiO₂, HSE06 was 0.58 eV off on average (28% of the gap). That failed our check, as it did no better between like cases than predicting no change. On Si its +1/0 levels were on average 0.31 eV too low (28%), and its 0/−1 levels 0.13 eV too high (12%). On SiC those of a C adatom over a second-layer C, which may not be the measured centre, were 2.01 eV too high (62%). Against 46 measured levels of main-group defects in bulk crystals, placed in the middle of such stacks' channels, HSE06 gave a value for 43, and was 0.13 eV off on average (7% of the gap). That missed our marks, but beat predicting no change between like cases. Against 24 measured levels of transition metals placed likewise, HSE06 was 0.18 eV off on average (13% of the gap). That passed our check. Against 9 measured levels in insulators, which are less surely assigned, HSE06 gave a value for 7, and was 0.54 eV off on average (8% of the insulator's calculated gap), mostly too low. That missed our marks, but beat predicting no change between like cases. Against 36 measured valence offsets at insulators, HSE06 was 0.73 eV off on average (36% of their size), mostly too low. That missed our marks, but beat predicting no change between like cases. HSE06's isotropic hyperfine couplings were a median of 22% from 9 measured ones. That missed our marks, but beat predicting no change between like cases."], "members": [{"member": "1.1 Å into the InAs from interface 2, the lower cation-terminated (001) face of InAs under HfO₂ (at As13, which was bonded to four In)", "note": "In HSE06 these two charges are never the lowest together. In HSE06 these atoms have left their sites in the clean stack, by up to 2.4 Å: in charge +4, In228 and O104; in charge +3, In228 and In8; in charge +2, In228, In8 and O104; in charge +1, In8. The energies and levels of such a charge include that rearrangement. In HSE06's charge +4, +3 and +2 the stack has rebonded well beyond the defect, and an atom over 5 Å away has moved by over 1 Å. Its energy and levels include that rearrangement. A cell of twice the area moves HSE06's energy of charge +2 by +0.50 eV, so the values aren't converged to better than that. In a cell of twice the area, charge +2 relaxed to other bonds, which is part of its change there. In HSE06's charge +4 and +3 the atoms that have moved or rebonded reach nearly or right across the cell, so that form may need its own periodic images. ", "HSE06": 0.39, "HISS": 0.33, "TASK": 0.16, "r²SCAN": 0.35}, {"member": "5.0 Å into the InAs from interface 2, the lower cation-terminated (001) face of InAs under HfO₂ (at As30, which was bonded to four In)", "note": "In HSE06 these two charges are never the lowest together. In HSE06 these atoms have left their sites in the clean stack, by up to 2.0 Å: in charge +4 and +3, In228. The energies and levels of such a charge include that rearrangement. In charge +3 the atoms ended in different forms in HSE06 and r²SCAN, so part of their difference is one of structure.", "HSE06": -0.07, "HISS": -0.02, "TASK": -0.23, "r²SCAN": -0.27}, {"member": "8.2 Å into the InAs from interface 1, the upper cation-terminated (001) face of InAs under HfO₂ (at As45, which was bonded to four In)", "note": "In HSE06 these atoms have left their sites in the clean stack, by up to 1.9 Å: in charge +4 and +3, In228. The energies and levels of such a charge include that rearrangement. In charge +3 the atoms ended in different forms in HSE06 and r²SCAN, so part of their difference is one of structure. A cell of twice the area moves HSE06's energy of charge +2 by +0.18 eV, so the values aren't converged to better than that.", "HSE06": 0.0, "HISS": 0.05, "TASK": -0.13, "r²SCAN": -0.19}], "agreement": {"margin": 0.05, "HISS against HSE06": {"on_each_member's_sign": {"agree": 1, "disagree": 0, "too_close_to_tell": 2}, "on_each_pair's_order": {"agree": 3, "disagree": 0}, "mean_difference": 0.0133, "mean_absolute_difference_as_percent_of_the_mean_size": 34.8, "mean_absolute_difference_in_changes_between_members_as_percent_of_their_mean_size": 23.9}, "TASK against HSE06": {"on_each_member's_sign": {"agree": 2, "disagree": 0, "too_close_to_tell": 1}, "on_each_pair's_order": {"agree": 3, "disagree": 0}, "mean_difference": -0.173, "mean_absolute_difference_as_percent_of_the_mean_size": 113.0, "mean_absolute_difference_in_changes_between_members_as_percent_of_their_mean_size": 21.7}, "r²SCAN against HSE06": {"on_each_member's_sign": {"agree": 2, "disagree": 0, "too_close_to_tell": 1}, "on_each_pair's_order": {"agree": 3, "disagree": 0}, "mean_difference": -0.143, "mean_absolute_difference_as_percent_of_the_mean_size": 93.5, "mean_absolute_difference_in_changes_between_members_as_percent_of_their_mean_size": 34.8}}}, {"quantity": "the level +1/0, in eV over the valence edge of InAs", "methods_and_checks": ["Plane-wave PAW DFT, with waves that fade out about a cutoff of 510 eV and end at 561, the one k-point (¼, ¼, ¼) and 0.01 eV of Gaussian smearing. The meta-GGA r²SCAN and the screened hybrid HSE06 each relaxed all the atoms, at a fixed lattice. Each cell is a periodic stack of 200 to 350 atoms or so, and a charge's images are corrected for in a model of layered dielectrics. Each charge has the lowest form that a search found near that site with the charge kept at the defect. Where a level lies outside the stack's gap, one of its charges is only metastable, and may lie several eV over a form that gives its carrier to the bands. A layer's band edges are calculated apart, in the same functional on a k-mesh, and lined up by the potential at its inner atoms. They are the bulk material's, and lack a thin layer's confinement, though a monolayer's are those of the lone sheet. A crystal's have r²SCAN's shift from spin–orbit coupling, which nothing else has, and a glass's lie in the tails of its bands. Against 10 measured levels of dangling bonds at Si and SiC under SiO₂, HSE06 was 0.58 eV off on average (28% of the gap). That failed our check, as it did no better between like cases than predicting no change. On Si its +1/0 levels were on average 0.31 eV too low (28%), and its 0/−1 levels 0.13 eV too high (12%). On SiC those of a C adatom over a second-layer C, which may not be the measured centre, were 2.01 eV too high (62%). Against 46 measured levels of main-group defects in bulk crystals, placed in the middle of such stacks' channels, HSE06 gave a value for 43, and was 0.13 eV off on average (7% of the gap). That missed our marks, but beat predicting no change between like cases. Against 24 measured levels of transition metals placed likewise, HSE06 was 0.18 eV off on average (13% of the gap). That passed our check. Against 9 measured levels in insulators, which are less surely assigned, HSE06 gave a value for 7, and was 0.54 eV off on average (8% of the insulator's calculated gap), mostly too low. That missed our marks, but beat predicting no change between like cases. Against 36 measured valence offsets at insulators, HSE06 was 0.73 eV off on average (36% of their size), mostly too low. That missed our marks, but beat predicting no change between like cases. HSE06's isotropic hyperfine couplings were a median of 22% from 9 measured ones. That missed our marks, but beat predicting no change between like cases."], "members": [{"member": "1.1 Å into the InAs from interface 2, the lower cation-terminated (001) face of InAs under HfO₂ (at As13, which was bonded to four In)", "note": "In HSE06 these two charges are never the lowest together. In HSE06 these atoms have left their sites in the clean stack, by up to 2.4 Å: in charge +4, In228 and O104; in charge +3, In228 and In8; in charge +2, In228, In8 and O104; in charge +1, In8. The energies and levels of such a charge include that rearrangement. In HSE06's charge +4, +3 and +2 the stack has rebonded well beyond the defect, and an atom over 5 Å away has moved by over 1 Å. Its energy and levels include that rearrangement. A cell of twice the area moves HSE06's energy of charge +2 by +0.50 eV, so the values aren't converged to better than that. In a cell of twice the area, charge +2 relaxed to other bonds, which is part of its change there. In HSE06's charge +4 and +3 the atoms that have moved or rebonded reach nearly or right across the cell, so that form may need its own periodic images. ", "HSE06": 0.18, "HISS": 0.33, "TASK": 0.03, "r²SCAN": -0.06}, {"member": "5.0 Å into the InAs from interface 2, the lower cation-terminated (001) face of InAs under HfO₂ (at As30, which was bonded to four In)", "note": "In HSE06 these atoms have left their sites in the clean stack, by up to 2.0 Å: in charge +4 and +3, In228. The energies and levels of such a charge include that rearrangement. In charge +3 the atoms ended in different forms in HSE06 and r²SCAN, so part of their difference is one of structure.", "HSE06": 0.17, "HISS": 0.27, "TASK": 0.12, "r²SCAN": 0.01}, {"member": "8.2 Å into the InAs from interface 1, the upper cation-terminated (001) face of InAs under HfO₂ (at As45, which was bonded to four In)", "note": "In HSE06 these atoms have left their sites in the clean stack, by up to 1.9 Å: in charge +4 and +3, In228. The energies and levels of such a charge include that rearrangement. In charge +3 the atoms ended in different forms in HSE06 and r²SCAN, so part of their difference is one of structure. A cell of twice the area moves HSE06's energy of charge +2 by +0.18 eV, so the values aren't converged to better than that.", "HSE06": 0.23, "HISS": 0.32, "TASK": 0.17, "r²SCAN": 0.07}], "agreement": {"margin": 0.05, "HISS against HSE06": {"on_each_member's_sign": {"agree": 3, "disagree": 0}, "on_each_pair's_order": {"agree": 0, "disagree": 0, "too_close_to_tell": 3}, "mean_difference": 0.113, "mean_absolute_difference_as_percent_of_the_mean_size": 58.6, "mean_absolute_difference_in_changes_between_members_as_percent_of_their_mean_size": null}, "TASK against HSE06": {"on_each_member's_sign": {"agree": 2, "disagree": 0, "too_close_to_tell": 1}, "on_each_pair's_order": {"agree": 0, "disagree": 0, "too_close_to_tell": 3}, "mean_difference": -0.0867, "mean_absolute_difference_as_percent_of_the_mean_size": 44.8, "mean_absolute_difference_in_changes_between_members_as_percent_of_their_mean_size": null}, "r²SCAN against HSE06": {"on_each_member's_sign": {"agree": 1, "disagree": 1, "too_close_to_tell": 1}, "on_each_pair's_order": {"agree": 1, "disagree": 0, "too_close_to_tell": 2}, "mean_difference": -0.187, "mean_absolute_difference_as_percent_of_the_mean_size": 96.6, "mean_absolute_difference_in_changes_between_members_as_percent_of_their_mean_size": null}}}, {"quantity": "the level 0/−1, in eV over the valence edge of InAs", "methods_and_checks": ["Plane-wave PAW DFT, with waves that fade out about a cutoff of 510 eV and end at 561, the one k-point (¼, ¼, ¼) and 0.01 eV of Gaussian smearing. The meta-GGA r²SCAN and the screened hybrid HSE06 each relaxed all the atoms, at a fixed lattice. Each cell is a periodic stack of 200 to 350 atoms or so, and a charge's images are corrected for in a model of layered dielectrics. Each charge has the lowest form that a search found near that site with the charge kept at the defect. Where a level lies outside the stack's gap, one of its charges is only metastable, and may lie several eV over a form that gives its carrier to the bands. A layer's band edges are calculated apart, in the same functional on a k-mesh, and lined up by the potential at its inner atoms. They are the bulk material's, and lack a thin layer's confinement, though a monolayer's are those of the lone sheet. A crystal's have r²SCAN's shift from spin–orbit coupling, which nothing else has, and a glass's lie in the tails of its bands. Against 10 measured levels of dangling bonds at Si and SiC under SiO₂, HSE06 was 0.58 eV off on average (28% of the gap). That failed our check, as it did no better between like cases than predicting no change. On Si its +1/0 levels were on average 0.31 eV too low (28%), and its 0/−1 levels 0.13 eV too high (12%). On SiC those of a C adatom over a second-layer C, which may not be the measured centre, were 2.01 eV too high (62%). Against 46 measured levels of main-group defects in bulk crystals, placed in the middle of such stacks' channels, HSE06 gave a value for 43, and was 0.13 eV off on average (7% of the gap). That missed our marks, but beat predicting no change between like cases. Against 24 measured levels of transition metals placed likewise, HSE06 was 0.18 eV off on average (13% of the gap). That passed our check. Against 9 measured levels in insulators, which are less surely assigned, HSE06 gave a value for 7, and was 0.54 eV off on average (8% of the insulator's calculated gap), mostly too low. That missed our marks, but beat predicting no change between like cases. Against 36 measured valence offsets at insulators, HSE06 was 0.73 eV off on average (36% of their size), mostly too low. That missed our marks, but beat predicting no change between like cases. HSE06's isotropic hyperfine couplings were a median of 22% from 9 measured ones. That missed our marks, but beat predicting no change between like cases."], "members": [{"member": "1.1 Å into the InAs from interface 2, the lower cation-terminated (001) face of InAs under HfO₂ (at As13, which was bonded to four In)", "note": "In HSE06 these atoms have left their sites in the clean stack, by up to 2.4 Å: in charge +4, In228 and O104; in charge +3, In228 and In8; in charge +2, In228, In8 and O104; in charge +1, In8. The energies and levels of such a charge include that rearrangement. In HSE06's charge +4, +3 and +2 the stack has rebonded well beyond the defect, and an atom over 5 Å away has moved by over 1 Å. Its energy and levels include that rearrangement. A cell of twice the area moves HSE06's energy of charge +2 by +0.50 eV, so the values aren't converged to better than that. In a cell of twice the area, charge +2 relaxed to other bonds, which is part of its change there. In HSE06's charge +4 and +3 the atoms that have moved or rebonded reach nearly or right across the cell, so that form may need its own periodic images. ", "HSE06": 0.66, "HISS": 0.73, "TASK": 0.55, "r²SCAN": 0.48}, {"member": "5.0 Å into the InAs from interface 2, the lower cation-terminated (001) face of InAs under HfO₂ (at As30, which was bonded to four In)", "note": "In HSE06 these atoms have left their sites in the clean stack, by up to 2.0 Å: in charge +4 and +3, In228. The energies and levels of such a charge include that rearrangement. In charge +3 the atoms ended in different forms in HSE06 and r²SCAN, so part of their difference is one of structure.", "HSE06": 0.47, "HISS": 0.55, "TASK": 0.4, "r²SCAN": 0.29}, {"member": "8.2 Å into the InAs from interface 1, the upper cation-terminated (001) face of InAs under HfO₂ (at As45, which was bonded to four In)", "note": "In HSE06 these atoms have left their sites in the clean stack, by up to 1.9 Å: in charge +4 and +3, In228. The energies and levels of such a charge include that rearrangement. In charge +3 the atoms ended in different forms in HSE06 and r²SCAN, so part of their difference is one of structure. A cell of twice the area moves HSE06's energy of charge +2 by +0.18 eV, so the values aren't converged to better than that.", "HSE06": 0.58, "HISS": 0.66, "TASK": 0.54, "r²SCAN": 0.37}], "agreement": {"margin": 0.05, "HISS against HSE06": {"on_each_member's_sign": {"agree": 3, "disagree": 0}, "on_each_pair's_order": {"agree": 3, "disagree": 0}, "mean_difference": 0.0767, "mean_absolute_difference_as_percent_of_the_mean_size": 13.5, "mean_absolute_difference_in_changes_between_members_as_percent_of_their_mean_size": 5.3}, "TASK against HSE06": {"on_each_member's_sign": {"agree": 3, "disagree": 0}, "on_each_pair's_order": {"agree": 2, "disagree": 0, "too_close_to_tell": 1}, "mean_difference": -0.0733, "mean_absolute_difference_as_percent_of_the_mean_size": 12.9, "mean_absolute_difference_in_changes_between_members_as_percent_of_their_mean_size": 36.8}, "r²SCAN against HSE06": {"on_each_member's_sign": {"agree": 3, "disagree": 0}, "on_each_pair's_order": {"agree": 3, "disagree": 0}, "mean_difference": -0.19, "mean_absolute_difference_as_percent_of_the_mean_size": 33.3, "mean_absolute_difference_in_changes_between_members_as_percent_of_their_mean_size": 15.8}}}, {"quantity": "the level −1/−2, in eV over the valence edge of InAs", "methods_and_checks": ["Plane-wave PAW DFT, with waves that fade out about a cutoff of 510 eV and end at 561, the one k-point (¼, ¼, ¼) and 0.01 eV of Gaussian smearing. The meta-GGA r²SCAN and the screened hybrid HSE06 each relaxed all the atoms, at a fixed lattice. Each cell is a periodic stack of 200 to 350 atoms or so, and a charge's images are corrected for in a model of layered dielectrics. Each charge has the lowest form that a search found near that site with the charge kept at the defect. Where a level lies outside the stack's gap, one of its charges is only metastable, and may lie several eV over a form that gives its carrier to the bands. A layer's band edges are calculated apart, in the same functional on a k-mesh, and lined up by the potential at its inner atoms. They are the bulk material's, and lack a thin layer's confinement, though a monolayer's are those of the lone sheet. A crystal's have r²SCAN's shift from spin–orbit coupling, which nothing else has, and a glass's lie in the tails of its bands. Against 10 measured levels of dangling bonds at Si and SiC under SiO₂, HSE06 was 0.58 eV off on average (28% of the gap). That failed our check, as it did no better between like cases than predicting no change. On Si its +1/0 levels were on average 0.31 eV too low (28%), and its 0/−1 levels 0.13 eV too high (12%). On SiC those of a C adatom over a second-layer C, which may not be the measured centre, were 2.01 eV too high (62%). Against 46 measured levels of main-group defects in bulk crystals, placed in the middle of such stacks' channels, HSE06 gave a value for 43, and was 0.13 eV off on average (7% of the gap). That missed our marks, but beat predicting no change between like cases. Against 24 measured levels of transition metals placed likewise, HSE06 was 0.18 eV off on average (13% of the gap). That passed our check. Against 9 measured levels in insulators, which are less surely assigned, HSE06 gave a value for 7, and was 0.54 eV off on average (8% of the insulator's calculated gap), mostly too low. That missed our marks, but beat predicting no change between like cases. Against 36 measured valence offsets at insulators, HSE06 was 0.73 eV off on average (36% of their size), mostly too low. That missed our marks, but beat predicting no change between like cases. HSE06's isotropic hyperfine couplings were a median of 22% from 9 measured ones. That missed our marks, but beat predicting no change between like cases."], "members": [{"member": "1.1 Å into the InAs from interface 2, the lower cation-terminated (001) face of InAs under HfO₂ (at As13, which was bonded to four In)", "note": "In HSE06 these atoms have left their sites in the clean stack, by up to 2.4 Å: in charge +4, In228 and O104; in charge +3, In228 and In8; in charge +2, In228, In8 and O104; in charge +1, In8. The energies and levels of such a charge include that rearrangement. In HSE06's charge +4, +3 and +2 the stack has rebonded well beyond the defect, and an atom over 5 Å away has moved by over 1 Å. Its energy and levels include that rearrangement. A cell of twice the area moves HSE06's energy of charge +2 by +0.50 eV, so the values aren't converged to better than that. In a cell of twice the area, charge +2 relaxed to other bonds, which is part of its change there. In HSE06's charge +4 and +3 the atoms that have moved or rebonded reach nearly or right across the cell, so that form may need its own periodic images. ", "HSE06": 0.74, "HISS": 0.87, "TASK": 0.72, "r²SCAN": 0.57}, {"member": "5.0 Å into the InAs from interface 2, the lower cation-terminated (001) face of InAs under HfO₂ (at As30, which was bonded to four In)", "note": "In HSE06 these atoms have left their sites in the clean stack, by up to 2.0 Å: in charge +4 and +3, In228. The energies and levels of such a charge include that rearrangement. In charge +3 the atoms ended in different forms in HSE06 and r²SCAN, so part of their difference is one of structure.", "HSE06": 0.78, "HISS": 0.92, "TASK": 0.75, "r²SCAN": 0.62}, {"member": "8.2 Å into the InAs from interface 1, the upper cation-terminated (001) face of InAs under HfO₂ (at As45, which was bonded to four In)", "note": "In HSE06 these atoms have left their sites in the clean stack, by up to 1.9 Å: in charge +4 and +3, In228. The energies and levels of such a charge include that rearrangement. In charge +3 the atoms ended in different forms in HSE06 and r²SCAN, so part of their difference is one of structure. A cell of twice the area moves HSE06's energy of charge +2 by +0.18 eV, so the values aren't converged to better than that.", "HSE06": 0.88, "HISS": 1.02, "TASK": 0.89, "r²SCAN": 0.7}], "agreement": {"margin": 0.05, "HISS against HSE06": {"on_each_member's_sign": {"agree": 3, "disagree": 0}, "on_each_pair's_order": {"agree": 2, "disagree": 0, "too_close_to_tell": 1}, "mean_difference": 0.137, "mean_absolute_difference_as_percent_of_the_mean_size": 17.1, "mean_absolute_difference_in_changes_between_members_as_percent_of_their_mean_size": 7.1}, "TASK against HSE06": {"on_each_member's_sign": {"agree": 3, "disagree": 0}, "on_each_pair's_order": {"agree": 2, "disagree": 0, "too_close_to_tell": 1}, "mean_difference": -0.0133, "mean_absolute_difference_as_percent_of_the_mean_size": 2.5, "mean_absolute_difference_in_changes_between_members_as_percent_of_their_mean_size": 28.6}, "r²SCAN against HSE06": {"on_each_member's_sign": {"agree": 3, "disagree": 0}, "on_each_pair's_order": {"agree": 2, "disagree": 0, "too_close_to_tell": 1}, "mean_difference": -0.17, "mean_absolute_difference_as_percent_of_the_mean_size": 21.3, "mean_absolute_difference_in_changes_between_members_as_percent_of_their_mean_size": 14.3}}}, {"quantity": "the formation energy of charge +4, in eV, with atoms exchanged with their elements and the Fermi level at the valence edge of InAs", "methods_and_checks": ["Plane-wave PAW DFT, with waves that fade out about a cutoff of 510 eV and end at 561, the one k-point (¼, ¼, ¼) and 0.01 eV of Gaussian smearing. The meta-GGA r²SCAN and the screened hybrid HSE06 each relaxed all the atoms, at a fixed lattice. Each cell is a periodic stack of 200 to 350 atoms or so, and a charge's images are corrected for in a model of layered dielectrics. Each charge has the lowest form that a search found near that site with the charge kept at the defect. Where a level lies outside the stack's gap, one of its charges is only metastable, and may lie several eV over a form that gives its carrier to the bands. A layer's band edges are calculated apart, in the same functional on a k-mesh, and lined up by the potential at its inner atoms. They are the bulk material's, and lack a thin layer's confinement, though a monolayer's are those of the lone sheet. A crystal's have r²SCAN's shift from spin–orbit coupling, which nothing else has, and a glass's lie in the tails of its bands. Against 10 measured levels of dangling bonds at Si and SiC under SiO₂, HSE06 was 0.58 eV off on average (28% of the gap). That failed our check, as it did no better between like cases than predicting no change. On Si its +1/0 levels were on average 0.31 eV too low (28%), and its 0/−1 levels 0.13 eV too high (12%). On SiC those of a C adatom over a second-layer C, which may not be the measured centre, were 2.01 eV too high (62%). Against 46 measured levels of main-group defects in bulk crystals, placed in the middle of such stacks' channels, HSE06 gave a value for 43, and was 0.13 eV off on average (7% of the gap). That missed our marks, but beat predicting no change between like cases. Against 24 measured levels of transition metals placed likewise, HSE06 was 0.18 eV off on average (13% of the gap). That passed our check. Against 9 measured levels in insulators, which are less surely assigned, HSE06 gave a value for 7, and was 0.54 eV off on average (8% of the insulator's calculated gap), mostly too low. That missed our marks, but beat predicting no change between like cases. Against 36 measured valence offsets at insulators, HSE06 was 0.73 eV off on average (36% of their size), mostly too low. That missed our marks, but beat predicting no change between like cases. HSE06's isotropic hyperfine couplings were a median of 22% from 9 measured ones. That missed our marks, but beat predicting no change between like cases."], "members": [{"member": "1.1 Å into the InAs from interface 2, the lower cation-terminated (001) face of InAs under HfO₂ (at As13, which was bonded to four In)", "note": "In HSE06 these atoms have left their sites in the clean stack, by up to 2.4 Å: in charge +4, In228 and O104; in charge +3, In228 and In8; in charge +2, In228, In8 and O104; in charge +1, In8. The energies and levels of such a charge include that rearrangement. In HSE06's charge +4, +3 and +2 the stack has rebonded well beyond the defect, and an atom over 5 Å away has moved by over 1 Å. Its energy and levels include that rearrangement. A cell of twice the area moves HSE06's energy of charge +2 by +0.50 eV, so the values aren't converged to better than that. In a cell of twice the area, charge +2 relaxed to other bonds, which is part of its change there. In HSE06's charge +4 and +3 the atoms that have moved or rebonded reach nearly or right across the cell, so that form may need its own periodic images. ", "HSE06": 0.57, "HISS": 0.27, "r²SCAN": 1.25}, {"member": "5.0 Å into the InAs from interface 2, the lower cation-terminated (001) face of InAs under HfO₂ (at As30, which was bonded to four In)", "note": "In HSE06 these atoms have left their sites in the clean stack, by up to 2.0 Å: in charge +4 and +3, In228. The energies and levels of such a charge include that rearrangement. In charge +3 the atoms ended in different forms in HSE06 and r²SCAN, so part of their difference is one of structure.", "HSE06": 2.51, "HISS": 2.3, "r²SCAN": 3.24}, {"member": "8.2 Å into the InAs from interface 1, the upper cation-terminated (001) face of InAs under HfO₂ (at As45, which was bonded to four In)", "note": "In HSE06 these atoms have left their sites in the clean stack, by up to 1.9 Å: in charge +4 and +3, In228. The energies and levels of such a charge include that rearrangement. In charge +3 the atoms ended in different forms in HSE06 and r²SCAN, so part of their difference is one of structure. A cell of twice the area moves HSE06's energy of charge +2 by +0.18 eV, so the values aren't converged to better than that.", "HSE06": 2.6, "HISS": 2.47, "r²SCAN": 3.25}], "agreement": {"margin": 0.05, "all methods": {"on_each_member's_sign": {"agree": 3, "disagree": 0}, "on_each_pair's_order": {"agree": 2, "disagree": 0, "too_close_to_tell": 1}}, "HISS against HSE06": {"on_each_member's_sign": {"agree": 3, "disagree": 0}, "on_each_pair's_order": {"agree": 3, "disagree": 0}, "mean_difference": -0.213, "mean_absolute_difference_as_percent_of_the_mean_size": 11.3, "mean_absolute_difference_in_changes_between_members_as_percent_of_their_mean_size": 8.4}, "r²SCAN against HSE06": {"on_each_member's_sign": {"agree": 3, "disagree": 0}, "on_each_pair's_order": {"agree": 2, "disagree": 0, "too_close_to_tell": 1}, "mean_difference": 0.687, "mean_absolute_difference_as_percent_of_the_mean_size": 36.3, "mean_absolute_difference_in_changes_between_members_as_percent_of_their_mean_size": 3.9}}}, {"quantity": "the formation energy of charge +3, in eV, with atoms exchanged with their elements and the Fermi level at the valence edge of InAs", "methods_and_checks": ["Plane-wave PAW DFT, with waves that fade out about a cutoff of 510 eV and end at 561, the one k-point (¼, ¼, ¼) and 0.01 eV of Gaussian smearing. The meta-GGA r²SCAN and the screened hybrid HSE06 each relaxed all the atoms, at a fixed lattice. Each cell is a periodic stack of 200 to 350 atoms or so, and a charge's images are corrected for in a model of layered dielectrics. Each charge has the lowest form that a search found near that site with the charge kept at the defect. Where a level lies outside the stack's gap, one of its charges is only metastable, and may lie several eV over a form that gives its carrier to the bands. A layer's band edges are calculated apart, in the same functional on a k-mesh, and lined up by the potential at its inner atoms. They are the bulk material's, and lack a thin layer's confinement, though a monolayer's are those of the lone sheet. A crystal's have r²SCAN's shift from spin–orbit coupling, which nothing else has, and a glass's lie in the tails of its bands. Against 10 measured levels of dangling bonds at Si and SiC under SiO₂, HSE06 was 0.58 eV off on average (28% of the gap). That failed our check, as it did no better between like cases than predicting no change. On Si its +1/0 levels were on average 0.31 eV too low (28%), and its 0/−1 levels 0.13 eV too high (12%). On SiC those of a C adatom over a second-layer C, which may not be the measured centre, were 2.01 eV too high (62%). Against 46 measured levels of main-group defects in bulk crystals, placed in the middle of such stacks' channels, HSE06 gave a value for 43, and was 0.13 eV off on average (7% of the gap). That missed our marks, but beat predicting no change between like cases. Against 24 measured levels of transition metals placed likewise, HSE06 was 0.18 eV off on average (13% of the gap). That passed our check. Against 9 measured levels in insulators, which are less surely assigned, HSE06 gave a value for 7, and was 0.54 eV off on average (8% of the insulator's calculated gap), mostly too low. That missed our marks, but beat predicting no change between like cases. Against 36 measured valence offsets at insulators, HSE06 was 0.73 eV off on average (36% of their size), mostly too low. That missed our marks, but beat predicting no change between like cases. HSE06's isotropic hyperfine couplings were a median of 22% from 9 measured ones. That missed our marks, but beat predicting no change between like cases."], "members": [{"member": "1.1 Å into the InAs from interface 2, the lower cation-terminated (001) face of InAs under HfO₂ (at As13, which was bonded to four In)", "note": "In HSE06 these atoms have left their sites in the clean stack, by up to 2.4 Å: in charge +4, In228 and O104; in charge +3, In228 and In8; in charge +2, In228, In8 and O104; in charge +1, In8. The energies and levels of such a charge include that rearrangement. In HSE06's charge +4, +3 and +2 the stack has rebonded well beyond the defect, and an atom over 5 Å away has moved by over 1 Å. Its energy and levels include that rearrangement. A cell of twice the area moves HSE06's energy of charge +2 by +0.50 eV, so the values aren't converged to better than that. In a cell of twice the area, charge +2 relaxed to other bonds, which is part of its change there. In HSE06's charge +4 and +3 the atoms that have moved or rebonded reach nearly or right across the cell, so that form may need its own periodic images. ", "HSE06": 1.33, "HISS": 1.12, "r²SCAN": 1.65}, {"member": "5.0 Å into the InAs from interface 2, the lower cation-terminated (001) face of InAs under HfO₂ (at As30, which was bonded to four In)", "note": "In HSE06 these atoms have left their sites in the clean stack, by up to 2.0 Å: in charge +4 and +3, In228. The energies and levels of such a charge include that rearrangement. In charge +3 the atoms ended in different forms in HSE06 and r²SCAN, so part of their difference is one of structure.", "HSE06": 2.6, "HISS": 2.46, "r²SCAN": 3.06}, {"member": "8.2 Å into the InAs from interface 1, the upper cation-terminated (001) face of InAs under HfO₂ (at As45, which was bonded to four In)", "note": "In HSE06 these atoms have left their sites in the clean stack, by up to 1.9 Å: in charge +4 and +3, In228. The energies and levels of such a charge include that rearrangement. In charge +3 the atoms ended in different forms in HSE06 and r²SCAN, so part of their difference is one of structure. A cell of twice the area moves HSE06's energy of charge +2 by +0.18 eV, so the values aren't converged to better than that.", "HSE06": 2.61, "HISS": 2.56, "r²SCAN": 2.95}], "agreement": {"margin": 0.05, "all methods": {"on_each_member's_sign": {"agree": 3, "disagree": 0}, "on_each_pair's_order": {"agree": 2, "disagree": 1}}, "HISS against HSE06": {"on_each_member's_sign": {"agree": 3, "disagree": 0}, "on_each_pair's_order": {"agree": 2, "disagree": 0, "too_close_to_tell": 1}, "mean_difference": -0.133, "mean_absolute_difference_as_percent_of_the_mean_size": 6.1, "mean_absolute_difference_in_changes_between_members_as_percent_of_their_mean_size": 12.5}, "r²SCAN against HSE06": {"on_each_member's_sign": {"agree": 3, "disagree": 0}, "on_each_pair's_order": {"agree": 2, "disagree": 0, "too_close_to_tell": 1}, "mean_difference": 0.373, "mean_absolute_difference_as_percent_of_the_mean_size": 17.1, "mean_absolute_difference_in_changes_between_members_as_percent_of_their_mean_size": 10.9}}}, {"quantity": "the formation energy of charge +2, in eV, with atoms exchanged with their elements and the Fermi level at the valence edge of InAs", "methods_and_checks": ["Plane-wave PAW DFT, with waves that fade out about a cutoff of 510 eV and end at 561, the one k-point (¼, ¼, ¼) and 0.01 eV of Gaussian smearing. The meta-GGA r²SCAN and the screened hybrid HSE06 each relaxed all the atoms, at a fixed lattice. Each cell is a periodic stack of 200 to 350 atoms or so, and a charge's images are corrected for in a model of layered dielectrics. Each charge has the lowest form that a search found near that site with the charge kept at the defect. Where a level lies outside the stack's gap, one of its charges is only metastable, and may lie several eV over a form that gives its carrier to the bands. A layer's band edges are calculated apart, in the same functional on a k-mesh, and lined up by the potential at its inner atoms. They are the bulk material's, and lack a thin layer's confinement, though a monolayer's are those of the lone sheet. A crystal's have r²SCAN's shift from spin–orbit coupling, which nothing else has, and a glass's lie in the tails of its bands. Against 10 measured levels of dangling bonds at Si and SiC under SiO₂, HSE06 was 0.58 eV off on average (28% of the gap). That failed our check, as it did no better between like cases than predicting no change. On Si its +1/0 levels were on average 0.31 eV too low (28%), and its 0/−1 levels 0.13 eV too high (12%). On SiC those of a C adatom over a second-layer C, which may not be the measured centre, were 2.01 eV too high (62%). Against 46 measured levels of main-group defects in bulk crystals, placed in the middle of such stacks' channels, HSE06 gave a value for 43, and was 0.13 eV off on average (7% of the gap). That missed our marks, but beat predicting no change between like cases. Against 24 measured levels of transition metals placed likewise, HSE06 was 0.18 eV off on average (13% of the gap). That passed our check. Against 9 measured levels in insulators, which are less surely assigned, HSE06 gave a value for 7, and was 0.54 eV off on average (8% of the insulator's calculated gap), mostly too low. That missed our marks, but beat predicting no change between like cases. Against 36 measured valence offsets at insulators, HSE06 was 0.73 eV off on average (36% of their size), mostly too low. That missed our marks, but beat predicting no change between like cases. HSE06's isotropic hyperfine couplings were a median of 22% from 9 measured ones. That missed our marks, but beat predicting no change between like cases."], "members": [{"member": "1.1 Å into the InAs from interface 2, the lower cation-terminated (001) face of InAs under HfO₂ (at As13, which was bonded to four In)", "note": "In HSE06 these atoms have left their sites in the clean stack, by up to 2.4 Å: in charge +4, In228 and O104; in charge +3, In228 and In8; in charge +2, In228, In8 and O104; in charge +1, In8. The energies and levels of such a charge include that rearrangement. In HSE06's charge +4, +3 and +2 the stack has rebonded well beyond the defect, and an atom over 5 Å away has moved by over 1 Å. Its energy and levels include that rearrangement. A cell of twice the area moves HSE06's energy of charge +2 by +0.50 eV, so the values aren't converged to better than that. In a cell of twice the area, charge +2 relaxed to other bonds, which is part of its change there. In HSE06's charge +4 and +3 the atoms that have moved or rebonded reach nearly or right across the cell, so that form may need its own periodic images. ", "HSE06": 1.37, "HISS": 1.41, "r²SCAN": 1.49}, {"member": "5.0 Å into the InAs from interface 2, the lower cation-terminated (001) face of InAs under HfO₂ (at As30, which was bonded to four In)", "note": "In HSE06 these atoms have left their sites in the clean stack, by up to 2.0 Å: in charge +4 and +3, In228. The energies and levels of such a charge include that rearrangement. In charge +3 the atoms ended in different forms in HSE06 and r²SCAN, so part of their difference is one of structure.", "HSE06": 2.42, "HISS": 2.4, "r²SCAN": 2.59}, {"member": "8.2 Å into the InAs from interface 1, the upper cation-terminated (001) face of InAs under HfO₂ (at As45, which was bonded to four In)", "note": "In HSE06 these atoms have left their sites in the clean stack, by up to 1.9 Å: in charge +4 and +3, In228. The energies and levels of such a charge include that rearrangement. In charge +3 the atoms ended in different forms in HSE06 and r²SCAN, so part of their difference is one of structure. A cell of twice the area moves HSE06's energy of charge +2 by +0.18 eV, so the values aren't converged to better than that.", "HSE06": 2.35, "HISS": 2.37, "r²SCAN": 2.52}], "agreement": {"margin": 0.05, "all methods": {"on_each_member's_sign": {"agree": 3, "disagree": 0}, "on_each_pair's_order": {"agree": 2, "disagree": 0, "too_close_to_tell": 1}}, "HISS against HSE06": {"on_each_member's_sign": {"agree": 3, "disagree": 0}, "on_each_pair's_order": {"agree": 2, "disagree": 0, "too_close_to_tell": 1}, "mean_difference": 0.0133, "mean_absolute_difference_as_percent_of_the_mean_size": 1.3, "mean_absolute_difference_in_changes_between_members_as_percent_of_their_mean_size": 5.7}, "r²SCAN against HSE06": {"on_each_member's_sign": {"agree": 3, "disagree": 0}, "on_each_pair's_order": {"agree": 3, "disagree": 0}, "mean_difference": 0.153, "mean_absolute_difference_as_percent_of_the_mean_size": 7.5, "mean_absolute_difference_in_changes_between_members_as_percent_of_their_mean_size": 4.8}}}, {"quantity": "the formation energy of charge +1, in eV, with atoms exchanged with their elements and the Fermi level at the valence edge of InAs", "methods_and_checks": ["Plane-wave PAW DFT, with waves that fade out about a cutoff of 510 eV and end at 561, the one k-point (¼, ¼, ¼) and 0.01 eV of Gaussian smearing. The meta-GGA r²SCAN and the screened hybrid HSE06 each relaxed all the atoms, at a fixed lattice. Each cell is a periodic stack of 200 to 350 atoms or so, and a charge's images are corrected for in a model of layered dielectrics. Each charge has the lowest form that a search found near that site with the charge kept at the defect. Where a level lies outside the stack's gap, one of its charges is only metastable, and may lie several eV over a form that gives its carrier to the bands. A layer's band edges are calculated apart, in the same functional on a k-mesh, and lined up by the potential at its inner atoms. They are the bulk material's, and lack a thin layer's confinement, though a monolayer's are those of the lone sheet. A crystal's have r²SCAN's shift from spin–orbit coupling, which nothing else has, and a glass's lie in the tails of its bands. Against 10 measured levels of dangling bonds at Si and SiC under SiO₂, HSE06 was 0.58 eV off on average (28% of the gap). That failed our check, as it did no better between like cases than predicting no change. On Si its +1/0 levels were on average 0.31 eV too low (28%), and its 0/−1 levels 0.13 eV too high (12%). On SiC those of a C adatom over a second-layer C, which may not be the measured centre, were 2.01 eV too high (62%). Against 46 measured levels of main-group defects in bulk crystals, placed in the middle of such stacks' channels, HSE06 gave a value for 43, and was 0.13 eV off on average (7% of the gap). That missed our marks, but beat predicting no change between like cases. Against 24 measured levels of transition metals placed likewise, HSE06 was 0.18 eV off on average (13% of the gap). That passed our check. Against 9 measured levels in insulators, which are less surely assigned, HSE06 gave a value for 7, and was 0.54 eV off on average (8% of the insulator's calculated gap), mostly too low. That missed our marks, but beat predicting no change between like cases. Against 36 measured valence offsets at insulators, HSE06 was 0.73 eV off on average (36% of their size), mostly too low. That missed our marks, but beat predicting no change between like cases. HSE06's isotropic hyperfine couplings were a median of 22% from 9 measured ones. That missed our marks, but beat predicting no change between like cases."], "members": [{"member": "1.1 Å into the InAs from interface 2, the lower cation-terminated (001) face of InAs under HfO₂ (at As13, which was bonded to four In)", "note": "In HSE06 these atoms have left their sites in the clean stack, by up to 2.4 Å: in charge +4, In228 and O104; in charge +3, In228 and In8; in charge +2, In228, In8 and O104; in charge +1, In8. The energies and levels of such a charge include that rearrangement. In HSE06's charge +4, +3 and +2 the stack has rebonded well beyond the defect, and an atom over 5 Å away has moved by over 1 Å. Its energy and levels include that rearrangement. A cell of twice the area moves HSE06's energy of charge +2 by +0.50 eV, so the values aren't converged to better than that. In a cell of twice the area, charge +2 relaxed to other bonds, which is part of its change there. In HSE06's charge +4 and +3 the atoms that have moved or rebonded reach nearly or right across the cell, so that form may need its own periodic images. ", "HSE06": 1.76, "HISS": 1.74, "r²SCAN": 1.84}, {"member": "5.0 Å into the InAs from interface 2, the lower cation-terminated (001) face of InAs under HfO₂ (at As30, which was bonded to four In)", "note": "In HSE06 these atoms have left their sites in the clean stack, by up to 2.0 Å: in charge +4 and +3, In228. The energies and levels of such a charge include that rearrangement. In charge +3 the atoms ended in different forms in HSE06 and r²SCAN, so part of their difference is one of structure.", "HSE06": 2.34, "HISS": 2.39, "r²SCAN": 2.32}, {"member": "8.2 Å into the InAs from interface 1, the upper cation-terminated (001) face of InAs under HfO₂ (at As45, which was bonded to four In)", "note": "In HSE06 these atoms have left their sites in the clean stack, by up to 1.9 Å: in charge +4 and +3, In228. The energies and levels of such a charge include that rearrangement. In charge +3 the atoms ended in different forms in HSE06 and r²SCAN, so part of their difference is one of structure. A cell of twice the area moves HSE06's energy of charge +2 by +0.18 eV, so the values aren't converged to better than that.", "HSE06": 2.35, "HISS": 2.42, "r²SCAN": 2.33}], "agreement": {"margin": 0.05, "all methods": {"on_each_member's_sign": {"agree": 3, "disagree": 0}, "on_each_pair's_order": {"agree": 2, "disagree": 0, "too_close_to_tell": 1}}, "HISS against HSE06": {"on_each_member's_sign": {"agree": 3, "disagree": 0}, "on_each_pair's_order": {"agree": 2, "disagree": 0, "too_close_to_tell": 1}, "mean_difference": 0.0333, "mean_absolute_difference_as_percent_of_the_mean_size": 2.2, "mean_absolute_difference_in_changes_between_members_as_percent_of_their_mean_size": 15.3}, "r²SCAN against HSE06": {"on_each_member's_sign": {"agree": 3, "disagree": 0}, "on_each_pair's_order": {"agree": 2, "disagree": 0, "too_close_to_tell": 1}, "mean_difference": 0.0133, "mean_absolute_difference_as_percent_of_the_mean_size": 1.9, "mean_absolute_difference_in_changes_between_members_as_percent_of_their_mean_size": 16.9}}}, {"quantity": "the formation energy of charge 0, in eV, with atoms exchanged with their elements", "methods_and_checks": ["Plane-wave PAW DFT, with waves that fade out about a cutoff of 510 eV and end at 561, the one k-point (¼, ¼, ¼) and 0.01 eV of Gaussian smearing. The meta-GGA r²SCAN and the screened hybrid HSE06 each relaxed all the atoms, at a fixed lattice. Each cell is a periodic stack of 200 to 350 atoms or so, and a charge's images are corrected for in a model of layered dielectrics. Each charge has the lowest form that a search found near that site with the charge kept at the defect. Where a level lies outside the stack's gap, one of its charges is only metastable, and may lie several eV over a form that gives its carrier to the bands. A layer's band edges are calculated apart, in the same functional on a k-mesh, and lined up by the potential at its inner atoms. They are the bulk material's, and lack a thin layer's confinement, though a monolayer's are those of the lone sheet. A crystal's have r²SCAN's shift from spin–orbit coupling, which nothing else has, and a glass's lie in the tails of its bands. Against 10 measured levels of dangling bonds at Si and SiC under SiO₂, HSE06 was 0.58 eV off on average (28% of the gap). That failed our check, as it did no better between like cases than predicting no change. On Si its +1/0 levels were on average 0.31 eV too low (28%), and its 0/−1 levels 0.13 eV too high (12%). On SiC those of a C adatom over a second-layer C, which may not be the measured centre, were 2.01 eV too high (62%). Against 46 measured levels of main-group defects in bulk crystals, placed in the middle of such stacks' channels, HSE06 gave a value for 43, and was 0.13 eV off on average (7% of the gap). That missed our marks, but beat predicting no change between like cases. Against 24 measured levels of transition metals placed likewise, HSE06 was 0.18 eV off on average (13% of the gap). That passed our check. Against 9 measured levels in insulators, which are less surely assigned, HSE06 gave a value for 7, and was 0.54 eV off on average (8% of the insulator's calculated gap), mostly too low. That missed our marks, but beat predicting no change between like cases. Against 36 measured valence offsets at insulators, HSE06 was 0.73 eV off on average (36% of their size), mostly too low. That missed our marks, but beat predicting no change between like cases. HSE06's isotropic hyperfine couplings were a median of 22% from 9 measured ones. That missed our marks, but beat predicting no change between like cases."], "members": [{"member": "1.1 Å into the InAs from interface 2, the lower cation-terminated (001) face of InAs under HfO₂ (at As13, which was bonded to four In)", "note": "In HSE06 these atoms have left their sites in the clean stack, by up to 2.4 Å: in charge +4, In228 and O104; in charge +3, In228 and In8; in charge +2, In228, In8 and O104; in charge +1, In8. The energies and levels of such a charge include that rearrangement. In HSE06's charge +4, +3 and +2 the stack has rebonded well beyond the defect, and an atom over 5 Å away has moved by over 1 Å. Its energy and levels include that rearrangement. A cell of twice the area moves HSE06's energy of charge +2 by +0.50 eV, so the values aren't converged to better than that. In a cell of twice the area, charge +2 relaxed to other bonds, which is part of its change there. In HSE06's charge +4 and +3 the atoms that have moved or rebonded reach nearly or right across the cell, so that form may need its own periodic images. ", "HSE06": 1.95, "HISS": 2.07, "r²SCAN": 1.78}, {"member": "5.0 Å into the InAs from interface 2, the lower cation-terminated (001) face of InAs under HfO₂ (at As30, which was bonded to four In)", "note": "In HSE06 these atoms have left their sites in the clean stack, by up to 2.0 Å: in charge +4 and +3, In228. The energies and levels of such a charge include that rearrangement. In charge +3 the atoms ended in different forms in HSE06 and r²SCAN, so part of their difference is one of structure.", "HSE06": 2.51, "HISS": 2.66, "r²SCAN": 2.33}, {"member": "8.2 Å into the InAs from interface 1, the upper cation-terminated (001) face of InAs under HfO₂ (at As45, which was bonded to four In)", "note": "In HSE06 these atoms have left their sites in the clean stack, by up to 1.9 Å: in charge +4 and +3, In228. The energies and levels of such a charge include that rearrangement. In charge +3 the atoms ended in different forms in HSE06 and r²SCAN, so part of their difference is one of structure. A cell of twice the area moves HSE06's energy of charge +2 by +0.18 eV, so the values aren't converged to better than that.", "HSE06": 2.58, "HISS": 2.74, "r²SCAN": 2.39}], "agreement": {"margin": 0.05, "all methods": {"on_each_member's_sign": {"agree": 3, "disagree": 0}, "on_each_pair's_order": {"agree": 3, "disagree": 0}}, "HISS against HSE06": {"on_each_member's_sign": {"agree": 3, "disagree": 0}, "on_each_pair's_order": {"agree": 3, "disagree": 0}, "mean_difference": 0.143, "mean_absolute_difference_as_percent_of_the_mean_size": 6.1, "mean_absolute_difference_in_changes_between_members_as_percent_of_their_mean_size": 6.3}, "r²SCAN against HSE06": {"on_each_member's_sign": {"agree": 3, "disagree": 0}, "on_each_pair's_order": {"agree": 3, "disagree": 0}, "mean_difference": -0.18, "mean_absolute_difference_as_percent_of_the_mean_size": 7.7, "mean_absolute_difference_in_changes_between_members_as_percent_of_their_mean_size": 3.2}}}, {"quantity": "the formation energy of charge −1, in eV, with atoms exchanged with their elements and the Fermi level at the valence edge of InAs", "methods_and_checks": ["Plane-wave PAW DFT, with waves that fade out about a cutoff of 510 eV and end at 561, the one k-point (¼, ¼, ¼) and 0.01 eV of Gaussian smearing. The meta-GGA r²SCAN and the screened hybrid HSE06 each relaxed all the atoms, at a fixed lattice. Each cell is a periodic stack of 200 to 350 atoms or so, and a charge's images are corrected for in a model of layered dielectrics. Each charge has the lowest form that a search found near that site with the charge kept at the defect. Where a level lies outside the stack's gap, one of its charges is only metastable, and may lie several eV over a form that gives its carrier to the bands. A layer's band edges are calculated apart, in the same functional on a k-mesh, and lined up by the potential at its inner atoms. They are the bulk material's, and lack a thin layer's confinement, though a monolayer's are those of the lone sheet. A crystal's have r²SCAN's shift from spin–orbit coupling, which nothing else has, and a glass's lie in the tails of its bands. Against 10 measured levels of dangling bonds at Si and SiC under SiO₂, HSE06 was 0.58 eV off on average (28% of the gap). That failed our check, as it did no better between like cases than predicting no change. On Si its +1/0 levels were on average 0.31 eV too low (28%), and its 0/−1 levels 0.13 eV too high (12%). On SiC those of a C adatom over a second-layer C, which may not be the measured centre, were 2.01 eV too high (62%). Against 46 measured levels of main-group defects in bulk crystals, placed in the middle of such stacks' channels, HSE06 gave a value for 43, and was 0.13 eV off on average (7% of the gap). That missed our marks, but beat predicting no change between like cases. Against 24 measured levels of transition metals placed likewise, HSE06 was 0.18 eV off on average (13% of the gap). That passed our check. Against 9 measured levels in insulators, which are less surely assigned, HSE06 gave a value for 7, and was 0.54 eV off on average (8% of the insulator's calculated gap), mostly too low. That missed our marks, but beat predicting no change between like cases. Against 36 measured valence offsets at insulators, HSE06 was 0.73 eV off on average (36% of their size), mostly too low. That missed our marks, but beat predicting no change between like cases. HSE06's isotropic hyperfine couplings were a median of 22% from 9 measured ones. That missed our marks, but beat predicting no change between like cases."], "members": [{"member": "1.1 Å into the InAs from interface 2, the lower cation-terminated (001) face of InAs under HfO₂ (at As13, which was bonded to four In)", "note": "In HSE06 these atoms have left their sites in the clean stack, by up to 2.4 Å: in charge +4, In228 and O104; in charge +3, In228 and In8; in charge +2, In228, In8 and O104; in charge +1, In8. The energies and levels of such a charge include that rearrangement. In HSE06's charge +4, +3 and +2 the stack has rebonded well beyond the defect, and an atom over 5 Å away has moved by over 1 Å. Its energy and levels include that rearrangement. A cell of twice the area moves HSE06's energy of charge +2 by +0.50 eV, so the values aren't converged to better than that. In a cell of twice the area, charge +2 relaxed to other bonds, which is part of its change there. In HSE06's charge +4 and +3 the atoms that have moved or rebonded reach nearly or right across the cell, so that form may need its own periodic images. ", "HSE06": 2.6, "HISS": 2.8, "r²SCAN": 2.26}, {"member": "5.0 Å into the InAs from interface 2, the lower cation-terminated (001) face of InAs under HfO₂ (at As30, which was bonded to four In)", "note": "In HSE06 these atoms have left their sites in the clean stack, by up to 2.0 Å: in charge +4 and +3, In228. The energies and levels of such a charge include that rearrangement. In charge +3 the atoms ended in different forms in HSE06 and r²SCAN, so part of their difference is one of structure.", "HSE06": 2.98, "HISS": 3.21, "r²SCAN": 2.62}, {"member": "8.2 Å into the InAs from interface 1, the upper cation-terminated (001) face of InAs under HfO₂ (at As45, which was bonded to four In)", "note": "In HSE06 these atoms have left their sites in the clean stack, by up to 1.9 Å: in charge +4 and +3, In228. The energies and levels of such a charge include that rearrangement. In charge +3 the atoms ended in different forms in HSE06 and r²SCAN, so part of their difference is one of structure. A cell of twice the area moves HSE06's energy of charge +2 by +0.18 eV, so the values aren't converged to better than that.", "HSE06": 3.16, "HISS": 3.4, "r²SCAN": 2.76}], "agreement": {"margin": 0.05, "all methods": {"on_each_member's_sign": {"agree": 3, "disagree": 0}, "on_each_pair's_order": {"agree": 3, "disagree": 0}}, "HISS against HSE06": {"on_each_member's_sign": {"agree": 3, "disagree": 0}, "on_each_pair's_order": {"agree": 3, "disagree": 0}, "mean_difference": 0.223, "mean_absolute_difference_as_percent_of_the_mean_size": 7.7, "mean_absolute_difference_in_changes_between_members_as_percent_of_their_mean_size": 7.1}, "r²SCAN against HSE06": {"on_each_member's_sign": {"agree": 3, "disagree": 0}, "on_each_pair's_order": {"agree": 3, "disagree": 0}, "mean_difference": -0.367, "mean_absolute_difference_as_percent_of_the_mean_size": 12.6, "mean_absolute_difference_in_changes_between_members_as_percent_of_their_mean_size": 10.7}}}, {"quantity": "the formation energy of charge −2, in eV, with atoms exchanged with their elements and the Fermi level at the valence edge of InAs", "methods_and_checks": ["Plane-wave PAW DFT, with waves that fade out about a cutoff of 510 eV and end at 561, the one k-point (¼, ¼, ¼) and 0.01 eV of Gaussian smearing. The meta-GGA r²SCAN and the screened hybrid HSE06 each relaxed all the atoms, at a fixed lattice. Each cell is a periodic stack of 200 to 350 atoms or so, and a charge's images are corrected for in a model of layered dielectrics. Each charge has the lowest form that a search found near that site with the charge kept at the defect. Where a level lies outside the stack's gap, one of its charges is only metastable, and may lie several eV over a form that gives its carrier to the bands. A layer's band edges are calculated apart, in the same functional on a k-mesh, and lined up by the potential at its inner atoms. They are the bulk material's, and lack a thin layer's confinement, though a monolayer's are those of the lone sheet. A crystal's have r²SCAN's shift from spin–orbit coupling, which nothing else has, and a glass's lie in the tails of its bands. Against 10 measured levels of dangling bonds at Si and SiC under SiO₂, HSE06 was 0.58 eV off on average (28% of the gap). That failed our check, as it did no better between like cases than predicting no change. On Si its +1/0 levels were on average 0.31 eV too low (28%), and its 0/−1 levels 0.13 eV too high (12%). On SiC those of a C adatom over a second-layer C, which may not be the measured centre, were 2.01 eV too high (62%). Against 46 measured levels of main-group defects in bulk crystals, placed in the middle of such stacks' channels, HSE06 gave a value for 43, and was 0.13 eV off on average (7% of the gap). That missed our marks, but beat predicting no change between like cases. Against 24 measured levels of transition metals placed likewise, HSE06 was 0.18 eV off on average (13% of the gap). That passed our check. Against 9 measured levels in insulators, which are less surely assigned, HSE06 gave a value for 7, and was 0.54 eV off on average (8% of the insulator's calculated gap), mostly too low. That missed our marks, but beat predicting no change between like cases. Against 36 measured valence offsets at insulators, HSE06 was 0.73 eV off on average (36% of their size), mostly too low. That missed our marks, but beat predicting no change between like cases. HSE06's isotropic hyperfine couplings were a median of 22% from 9 measured ones. That missed our marks, but beat predicting no change between like cases."], "members": [{"member": "1.1 Å into the InAs from interface 2, the lower cation-terminated (001) face of InAs under HfO₂ (at As13, which was bonded to four In)", "note": "In HSE06 these atoms have left their sites in the clean stack, by up to 2.4 Å: in charge +4, In228 and O104; in charge +3, In228 and In8; in charge +2, In228, In8 and O104; in charge +1, In8. The energies and levels of such a charge include that rearrangement. In HSE06's charge +4, +3 and +2 the stack has rebonded well beyond the defect, and an atom over 5 Å away has moved by over 1 Å. Its energy and levels include that rearrangement. A cell of twice the area moves HSE06's energy of charge +2 by +0.50 eV, so the values aren't converged to better than that. In a cell of twice the area, charge +2 relaxed to other bonds, which is part of its change there. In HSE06's charge +4 and +3 the atoms that have moved or rebonded reach nearly or right across the cell, so that form may need its own periodic images. ", "HSE06": 3.35, "HISS": 3.67, "r²SCAN": 2.84}, {"member": "5.0 Å into the InAs from interface 2, the lower cation-terminated (001) face of InAs under HfO₂ (at As30, which was bonded to four In)", "note": "In HSE06 these atoms have left their sites in the clean stack, by up to 2.0 Å: in charge +4 and +3, In228. The energies and levels of such a charge include that rearrangement. In charge +3 the atoms ended in different forms in HSE06 and r²SCAN, so part of their difference is one of structure.", "HSE06": 3.77, "HISS": 4.12, "r²SCAN": 3.23}, {"member": "8.2 Å into the InAs from interface 1, the upper cation-terminated (001) face of InAs under HfO₂ (at As45, which was bonded to four In)", "note": "In HSE06 these atoms have left their sites in the clean stack, by up to 1.9 Å: in charge +4 and +3, In228. The energies and levels of such a charge include that rearrangement. In charge +3 the atoms ended in different forms in HSE06 and r²SCAN, so part of their difference is one of structure. A cell of twice the area moves HSE06's energy of charge +2 by +0.18 eV, so the values aren't converged to better than that.", "HSE06": 4.04, "HISS": 4.42, "r²SCAN": 3.46}], "agreement": {"margin": 0.05, "all methods": {"on_each_member's_sign": {"agree": 3, "disagree": 0}, "on_each_pair's_order": {"agree": 3, "disagree": 0}}, "HISS against HSE06": {"on_each_member's_sign": {"agree": 3, "disagree": 0}, "on_each_pair's_order": {"agree": 3, "disagree": 0}, "mean_difference": 0.35, "mean_absolute_difference_as_percent_of_the_mean_size": 9.4, "mean_absolute_difference_in_changes_between_members_as_percent_of_their_mean_size": 8.7}, "r²SCAN against HSE06": {"on_each_member's_sign": {"agree": 3, "disagree": 0}, "on_each_pair's_order": {"agree": 3, "disagree": 0}, "mean_difference": -0.543, "mean_absolute_difference_as_percent_of_the_mean_size": 14.6, "mean_absolute_difference_in_changes_between_members_as_percent_of_their_mean_size": 10.1}}}]}